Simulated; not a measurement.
{"subject": "Diffusion of one Rh adatom on graphene", "series": ["Adatoms on graphene, in which the adatom changes", "Rh adatoms on free-standing monolayers, in which the monolayer changes"], "substrate": "The cell has C₅₀ and one adatom, in 12.27 × 12.27 Å at 60°, and is 15.5 Å high. The sheet is free-standing, with no atom held, and its unstrained r²SCAN+rVV10 lattice constant is 2.455 Å. The clean slab was relaxed in each semilocal method, also from one random shake, which found nothing lower by over 0.02 eV.", "method": {"r²SCAN+rVV10": "Plane-wave PAW in the DFT code, with a cutoff of 450 eV (the middle of a smooth one), 4 × 4 k-points centred on Γ, Gaussian smearing of 0.05 eV extrapolated to zero, and a dipole correction. Spin is collinear, with a free moment. Each site and saddle is converged to 0.03 eV/Å on DFT's own forces, and each saddle's DFT curvature along its path is negative or nearly zero, unless a doubt says otherwise. Forces had an SCF tolerance of 1e-6 eV an atom, which is looser than the default. Each energy had the default, and the program's search for lower electronic states.", "rev-vdW-DF2": "Converged in the same way at its own lattice constant (+0.4%), with a cutoff of 420 eV. Its points began at r²SCAN+rVV10's, and it had no search of its own for other sites or paths.", "PBEsol": "Converged in the same way at its own lattice constant (+0.2%), with a cutoff of 420 eV. Its points began at r²SCAN+rVV10's, and it had no search of its own for other sites or paths.", "search": "The learned potential PET-MAD-S v1.6.0 and then PET-OMAD-S v1.0.0, corrected to this case's 26 r²SCAN+rVV10 points, proposed the structures. From 4 unlike places it found 1 site and traced 1 path between sites. Exchange with the surface's atoms isn't covered. Every energy here is DFT's, but which sites a saddle joins, and the stability of each point in other directions, rest on that corrected potential.", "left_out": "The energies have no zero-point or thermal part, and no spin–orbit coupling. The cell is neutral, and the surface has no defects but those named."}, "known_errors": ["Against 87 measured barriers on flat faces, mostly of metals, r²SCAN+rVV10's median error is 26% (0.08 eV), more often too high than too low, which misses our mark of 20%. Between cases that share an adatom or a substrate and differ by over 0.1 eV, it has the right order in 169 of 186 pairs, with a mean error of 47% of the mean difference. The measurements have errors too, and those of different laboratories sometimes differ severalfold. Only 9 of them aren't on metals (Ge(001), Si(001), TiO2(110), graphene), and there the median error is 31% (0.09 eV), or 26% in PBEsol.", "Against 26 measured adsorption energies of metal atoms, nearly all on metals, r²SCAN+rVV10's median error is 26% (0.53 eV; always guessing the measured median gives 15%), and it binds too strongly in 21. That misses our mark of 10%.", "A harder search from other starts, begun on another potential, was made for 10 random cases of this sort. It changed 1 of 8 barriers by over 0.03 eV (+0.03 eV), and 1 more had a value in only one of the searches. Rearranged structures are only met by chance, and it met one over 0.1 eV below the usual search's lowest in none of those cases. In one its lowest site was 0.4 eV (15%) higher.", "In 5 random cases on sheets, a wider cell changed barriers by a mean of 0.01 eV (2% of their mean size) and at most 0.02 eV, and adsorption energies by a mean of 0.03 eV (1% of their mean size) and at most 0.08 eV. In 1 case the larger cell gave no barrier."], "meanings": "An adsorption energy is from the clean slab and the free atom, and is negative where the atom binds. A barrier for hopping is the highest saddle on the lowest route that was found from the adatom's lowest site to a copy of it, less that site's energy. A structure counts as rearranged, and not as a site, if an atom of the slab has left its place, or if the adatom lies over 2 Å below where it would touch the slab from above (by covalent radii).", "energies_eV": {"barrier for hopping, in the easiest direction": {"r²SCAN+rVV10": 0.127, "rev-vdW-DF2": 0.226, "PBEsol": 0.365}, "adsorption energy": {"r²SCAN+rVV10": -1.402, "rev-vdW-DF2": -1.892, "PBEsol": -2.34}}, "agreement_between_methods": ["The barrier for hopping spans 0.238 eV among these 3 methods, or 99% of their mean size.", "The adsorption energy spans 0.938 eV among these 3 methods, or 50% of their mean size.", "They agree on the sign of each energy that more than one of them gives."], "rates_per_second": {"about": "At 25, 100, 250 and 400 °C, for crossing one copy of that saddle from the site that its barrier counts from, by transition-state theory with no tunnelling or recrossing. Every method takes r²SCAN+rVV10's prefactors, which treat the adatom alone, on a held slab, as a quantum harmonic oscillator. The prefactors haven't been checked against measurements, and an error of 0.1 eV in a barrier changes a rate 49-fold at 25 °C and 5.6-fold at 400 °C.", "hopping, in the easiest direction": {"prefactor": "1.7e12, 1.7e12, 1.6e12, 1.6e12 (from vibrations of 1.4, 1.7 and 5.4 THz at the site, and 1.5 and 5.5 THz across the saddle)", "note": "The barrier is under 3 kT from 250 °C in r²SCAN+rVV10. The motion is then no longer by separate hops, and the rate is only a scale.", "r²SCAN+rVV10": "1.2e10, 3.2e10, 9.9e10, 1.8e11", "rev-vdW-DF2": "2.5e8, 1.5e9, 1.1e10, 3.4e10", "PBEsol": "1.1e6, 1.9e7, 5.0e8, 3.1e9", "fastest_over_slowest": "1.1e4, 1.6e3, 2.0e2, 61"}}, "routes_in_r²SCAN+rVV10": {"barrier for hopping, in the easiest direction": "Routes of this height span the whole plane. On the corrected potential one of them has 1 move, of 2.5 Å, and advances by (2.5, 0.0) Å."}, "sites_and_saddles_in_r²SCAN+rVV10": {"lowest site": {"place": "a hexagon's centre", "nearest_neighbours_A": "4 C at 2.28, 1 C at 2.30, 1 C at 2.31", "height_over_the_clean_slab's_outermost_atom_A": 1.79, "most_displaced_atom_of_the_slab": "C, by 0.03 Å", "adatom's_Bader_charge_e": 0.33, "adatom's_Hirshfeld_moment_muB": 0.89, "cell's_moment_muB": 1.0, "change_in_the_work_function_eV": -0.46, "atoms_around_the_adatom_A": "Rh 0.00 0.00 0.00; C 0.00 1.43 -1.78; C 1.24 -0.71 -1.78; C 0.00 -1.43 -1.78; C -1.24 0.71 -1.78; C 1.24 0.72 -1.80; C -1.25 -0.72 -1.80; C 0.00 2.85 -1.78; C 2.47 -1.42 -1.78; C 0.00 -2.85 -1.78; C -2.47 1.42 -1.78; C 2.47 1.43 -1.80; C -2.47 -1.43 -1.80; C 2.46 -2.84 -1.77; C -1.23 3.55 -1.77; C 1.23 -3.55 -1.77; C -2.46 2.84 -1.77; C 3.69 -0.71 -1.79; C 1.23 3.55 -1.79; C -1.23 -3.55 -1.79; C -3.69 0.71 -1.79; C 3.69 0.71 -1.80; C 2.46 2.84 -1.80; C -2.46 -2.84 -1.80; C -3.69 -0.71 -1.80"}, "saddle of the hop": {"energy_over_the_lowest_site_eV": 0.127, "place": "a bond's middle", "nearest_neighbours_A": "2 C at 2.11", "height_over_the_clean_slab's_outermost_atom_A": 2.12, "most_displaced_atom_of_the_slab": "C, by 0.14 Å", "adatom's_Bader_charge_e": 0.27, "adatom's_Hirshfeld_moment_muB": 0.95, "cell's_moment_muB": 1.0, "change_in_the_work_function_eV": -0.46, "adatom's_rough_share_of_the_motion_along_the_path": 0.97, "atoms_around_the_adatom_A": "Rh 0.00 0.00 0.00; C 0.00 0.72 -1.98; C 0.01 -0.72 -1.98; C -1.24 1.43 -2.06; C -1.24 -1.43 -2.07; C 1.25 -1.43 -2.07; C 1.25 1.43 -2.07; C -2.45 -0.71 -2.10; C -2.46 0.71 -2.11; C 2.46 0.71 -2.11; C 2.46 -0.71 -2.11; C -1.23 -2.84 -2.11; C -1.23 2.84 -2.11; C 1.24 2.84 -2.11; C 1.24 -2.84 -2.11; C 0.00 -3.55 -2.12; C 0.00 3.55 -2.12"}}, "clean_surface": {"work_function_eV": {"r²SCAN+rVV10": 4.27, "rev-vdW-DF2": 4.4, "PBEsol": 4.31}}, "free_atom": {"moment_muB": {"r²SCAN+rVV10": 3.0, "rev-vdW-DF2": 3.0, "PBEsol": 3.0}}, "run_times": ["r²SCAN+rVV10 scan of a sheet's lattice constant in the DFT code (2 atoms): 6 s on 8 vCPUs (AMD EPYC).", "r²SCAN+rVV10 relaxation of a clean slab (50 atoms): 67 s on 16 vCPUs (AMD EPYC).", "search for sites and paths on the learned potential PET-MAD-S v1.6.0 (51 atoms): 41 s on 8 vCPUs (Intel Xeon).", "r²SCAN+rVV10 single points that steer the search in the DFT code, 4 runs (51 atoms): 96 to 471 s each on 16 vCPUs (AMD EPYC, Intel Xeon).", "search for sites and paths on the learned potential PET-OMAD-S v1.0.0, corrected to the DFT points so far, 3 runs (51 atoms): 109 to 167 s each on 8 vCPUs (AMD EPYC, Intel Xeon).", "r²SCAN+rVV10 points that settle a minimum, and its search for lower states, in the DFT code (51 atoms): 505 s on 16 vCPUs (Intel Xeon).", "r²SCAN+rVV10 points that settle a saddle, and its search for lower states, in the DFT code (51 atoms): 932 s on 16 vCPUs (Intel Xeon 6975P-C).", "r²SCAN+rVV10 single point of a clean slab, with the search for lower states, in the DFT code (50 atoms): 53 s on 16 vCPUs (AMD EPYC).", "r²SCAN+rVV10 states of a free atom in the DFT code (1 atoms): 35 s on 8 vCPUs (AMD EPYC).", "r²SCAN+rVV10 single points for the adatom's vibrations in the DFT code, 2 runs (51 atoms): 328 to 614 s each on 16 vCPUs (Intel Xeon, Intel Xeon 6975P-C).", "rev-vdW-DF2 scan of a sheet's lattice constant in the DFT code (2 atoms): 8 s on 8 vCPUs (AMD EPYC).", "rev-vdW-DF2 relaxation of a clean slab, 2 runs (50 atoms): 6 to 47 s each on 16 vCPUs (AMD EPYC).", "rev-vdW-DF2 single point of a clean slab, with the search for lower states, in the DFT code (50 atoms): 43 s on 16 vCPUs (AMD EPYC).", "rev-vdW-DF2 states of a free atom in the DFT code (1 atoms): 26 s on 8 vCPUs (AMD EPYC).", "rev-vdW-DF2 points that settle a minimum, and its search for lower states, in the DFT code (51 atoms): 124 s on 16 vCPUs (Intel Xeon 6975P-C).", "rev-vdW-DF2 points that settle a saddle, and its search for lower states, in the DFT code (51 atoms): 919 s on 16 vCPUs (Intel Xeon).", "PBEsol scan of a sheet's lattice constant in the DFT code (2 atoms): 5 s on 8 vCPUs (AMD EPYC).", "PBEsol relaxation of a clean slab, 2 runs (50 atoms): 5 to 38 s each on 16 vCPUs (AMD EPYC).", "PBEsol single point of a clean slab, with the search for lower states, in the DFT code (50 atoms): 46 s on 16 vCPUs (AMD EPYC).", "PBEsol states of a free atom in the DFT code (1 atoms): 15 s on 8 vCPUs (AMD EPYC).", "PBEsol points that settle a minimum, and its search for lower states, in the DFT code (51 atoms): 123 s on 16 vCPUs (Intel Xeon).", "PBEsol points that settle a saddle, and its search for lower states, in the DFT code (51 atoms): 406 s on 16 vCPUs (Intel Xeon)."]}